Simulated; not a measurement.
{"formula": "La3RhIn5", "space_group": "P-62m", "property": "vacancy", "of": {"defect": "Rh vacancy", "charge": 0}, "method": {"name": "r²SCAN supercell, relaxed in a fixed cell", "program": "dft", "known_error": "In 25 pure metals the vacancy's energy was 0.3 eV from the measured one on average and up to 1.1 eV off; no alloy or metallic compound was checked, and of magnetic compounds only two oxides, whose O vacancies were 0.3 and 0.9 eV too high."}, "notes": ["It is in a supercell of 54 atoms that repeats every 9.5 Å.", "In the compound the chemical potential of Rh is at most its element's, and wherever it is lower, the vacancy costs less by as much."], "structure": {"cell": {"a": 7.645, "c": 4.766}, "sites": [["La", "3f", 0.3867, 0, 0], ["Rh", "1a", 0, 0, 0], ["In", "2d", "1/3", "2/3", 0.5], ["In", "3g", 0.7676, 0, 0.5]], "relaxed_in": "r²SCAN", "starting_structure": "a calculated one from the Alexandria database"}, "values": {"formation_energy_with_its_atom_put_in_its_element_eV": 1.93, "the_same_with_no_atom_moved_eV": 2.0, "element_as": "fcc Rh (space group Fm-3m)", "change_of_net_moment_muB": 0.0}, "ground_state": {"method": "r²SCAN", "program": "dft", "energy_above_hull_meV_per_atom": 0, "magnetic_order": "none"}, "notes_on_the_results": {"notes": ["Relaxing moves the nearest atoms: 3 La by 0.05 Å inwards; 6 In by 0.09 Å outwards.", "A learned potential (PET-OMat) gave DFT its first guess, and found no other low minimum by pushing the atoms around this vacancy."]}, "run_times": {"this_property": ["The learned potential PET-OMat, relaxations of a supercell with a vacancy (53 atoms, 1 defect position): 27 s on 16 vCPUs (AMD EPYC).", "r²SCAN relaxation in a fixed cell, 2 runs (12 k-points): 31 s (53 atoms, 4 steps) and 40 s (54 atoms, 3 steps) on 16 vCPUs.", "r²SCAN single point, 3 runs (53 atoms): from 43 s (12 k-points, spin-polarised) to 90 s (150 k-points) on 16 vCPUs (AMD EPYC), summing to 3.0 min.", "r²SCAN single point, 3 runs: from 26 s (9 atoms, 72 k-points) to 98 s (9 atoms, 900 k-points) on 4 vCPUs (Intel Xeon), summing to 3.7 min.", "Together these used 89 vCPU-minutes.", "Its runs, timed or not, include those on the perfect crystal, but not any shared ones behind its element's energy."]}}